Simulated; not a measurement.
{"material": "amorphous Si₆₀Na₂₆Ti₁₄ oxide", "family": "silicate glasses and oxynitrides", "design": {"base": "Si", "second": "Ti", "second_percent": 14, "third": "Na", "third_percent": 26, "fourth": null, "fourth_percent": 0, "nitrogen": 0}, "nominal_atomic_percent": {"Na": 9.96, "O": 61.69, "Si": 22.99, "Ti": 5.36}, "method": "One cell of this glass, which learned potentials quenched from the melt and DFT then relaxed. One cell's values scatter about the glass's. Springs kept the hot anions from pairing. So fast a quench leaves more disorder than a real glass has, and the composition may really crystallise or unmix. VASP then calculated the cells in r²SCAN+rVV10 at one k-point, without spin. A cell counts as relaxed if no force is over 0.15 eV/Å. A learned potential proposes how the ions follow a strain or a field, and directions in which it slides are pinned. That can leave one cell's modulus a fifth too high. The moduli are Voigt's averages, an upper bound. Neighbours are counted within 1.32 times the cation's usual distance to its three nearest anions, and their means are over the cations. The mean bond length averages each kind of bond's median. The formation energy is from the elements' crystals and molecules, whose runs had their own cutoff and k-meshes, with no correction. The electrons' responses are plain r²SCAN's. The spectrum is of independent electrons on a finer mesh, with the empty bands raised by HSE06's shift. Tauc's line is fitted where α is 30,000 to 200,000 per cm, and no gap is given where it ends well below the cells' lowest transitions. The index is at 633 nm, from ε∞ in a finite field, with that spectrum's dispersion.", "check_against_measurements": {"summary": "Against measurements on dense films and bulk glasses of oxides and oxynitrides, this method's mean error, and its root-mean-square error in a change, were: density 1% low and 5% (45 cases); Young's modulus 18% low and 21% (29 cases); index 1% high and 3% (34 cases); dielectric constant κ 3% low and 37% (76 cases); Tauc gap 13% low and 23% (31 cases, and 1 with no value). Over amorphous materials of all sorts, they were 1% high and 2% for 50 bond lengths, and 1% high and 13% for 53 coordination numbers. No formation energy or thermal conductivity was compared.", "properties": {"density": {"bar": "met", "least_change_taken_as_resolved": "12%"}, "Young's modulus": {"bar": "missed, with an error in a change of 21% (23% among films), against a bar of 11% and 64% for predicting no change", "least_change_taken_as_resolved": "26%"}, "refractive index": {"bar": "missed, with an error in a change of 4.1% among films, against a bar of 3.5% and 19% for predicting no change", "least_change_taken_as_resolved": "7%"}, "dielectric constant κ": {"bar": "missed, with an error in a change of 37% (45% among films), against a bar of 15% and 90% for predicting no change", "least_change_taken_as_resolved": "57%"}, "Tauc gap": {"bar": "missed, with an error in a change of 23%, against a bar of 9% and 39% for predicting no change", "least_change_taken_as_resolved": "26%"}, "mean bond length": {"bar": "missed, with an error in a change of 2.7% among films, against a bar of 2% and 22% for predicting no change", "least_change_taken_as_resolved": "4%"}, "mean coordination number": {"bar": "missed, with an error in a change of 13% (15% among films), against a bar of 10% and 69% for predicting no change", "least_change_taken_as_resolved": "17%"}}}, "atoms_in_the_cell": {"Na": 10, "O": 61, "Si": 23, "Ti": 5}, "density_g_per_cm3": 2.494, "youngs_modulus_gpa": 50.138, "mean_coordination": 4.447, "mean_bond_length_angstrom": 1.895, "formation_energy_ev_per_atom": -2.888, "bulk_modulus_gpa": 35.989, "shear_modulus_gpa": 19.773, "failures": [], "structure_from_the_learned_potential": {"cubic_cell_side_angstrom": 11.209, "positions_angstrom": {"Na": [[5.869, 4.787, 6.144], [10.248, 2.996, 0.716], [8.853, 2.708, 6.554], [7.56, 9.841, 1.055], [3.11, 5.066, 1.231], [0.402, 7.212, 3.319], [10.688, 11.138, 1.693], [3.712, 1.141, 1.205], [2.933, 1.331, 8.764], [4.581, 7.537, 7.856]], "O": [[9.756, 10.445, 5.155], [2.971, 4.041, 6.285], [8.814, 5.712, 0.089], [3.47, 1.45, 5.394], [5.471, 0.769, 3.911], [8.318, 2.239, 10.7], [1.871, 3.012, 4.048], [3.605, 6.986, 5.512], [8.277, 8.243, 10.899], [2.448, 9.592, 8.274], [10.985, 9.376, 8.657], [7.303, 6.24, 4.228], [7.34, 9.72, 4.813], [5.283, 7.839, 3.464], [5.356, 5.401, 8.365], [6.628, 3.05, 3.453], [9.688, 6.992, 9.141], [9.905, 6.142, 4.978], [5.609, 8.136, 5.955], [5.173, 9.35, 9.156], [9.455, 0.667, 8.264], [7.122, 2.456, 8.345], [0.152, 8.177, 11.185], [9.596, 10.375, 10.882], [8.523, 4.45, 9.094], [6.269, 6.491, 10.69], [10.843, 2.797, 7.887], [3.073, 11.143, 3.195], [4.274, 10.002, 5.213], [2.898, 8.551, 3.813], [1.146, 5.724, 4.822], [0.944, 0.502, 8.119], [8.083, 4.814, 6.28], [8.688, 10.692, 2.688], [6.1, 2.327, 6.009], [2.74, 6.055, 7.928], [4.491, 2.843, 8.108], [11.022, 2.095, 2.603], [10.793, 1.482, 10.245], [10.947, 4.78, 9.744], [10.703, 3.559, 4.928], [3.965, 4.909, 10.303], [7.242, 7.194, 1.798], [1.686, 6.739, 1.562], [0.287, 5.091, 7.055], [8.152, 7.584, 6.259], [3.352, 11.167, 10.544], [7.174, 9.661, 7.476], [0.685, 10.044, 3.686], [6.338, 3.909, 10.44], [4.388, 3.814, 4.309], [1.803, 9.455, 1.532], [4.386, 3.113, 1.761], [7.984, 1.094, 4.73], [1.881, 3.644, 8.844], [5.465, 0.438, 7.854], [2.833, 8.174, 10.765], [0.39, 1.102, 5.056], [5.525, 5.349, 2.535], [7.176, 10.993, 9.779], [0.864, 9.926, 6.247]], "Si": [[4.066, 0.205, 4.49], [6.272, 10.401, 8.59], [3.16, 3.021, 4.998], [8.329, 6.148, 5.506], [0.113, 10.72, 5.063], [0.336, 2.405, 4.043], [5.765, 2.006, 7.586], [7.661, 6.894, 0.256], [0.971, 10.075, 7.858], [9.493, 5.556, 9.789], [2.179, 9.756, 3.064], [11.008, 5.056, 5.45], [1.65, 8.022, 0.664], [7.082, 8.789, 6.109], [5.242, 3.771, 2.882], [10.888, 1.359, 8.662], [7.596, 3.258, 9.687], [6.567, 1.818, 4.508], [8.449, 10.769, 4.227], [0.402, 4.126, 8.409], [6.323, 6.678, 3.036], [5.549, 5.242, 9.975], [4.35, 8.337, 4.759]], "Ti": [[8.878, 0.545, 10.018], [3.53, 4.479, 8.541], [10.044, 8.63, 10.08], [3.451, 9.623, 9.83], [2.433, 5.841, 6.149]]}}, "structure_relaxed_by_dft": {"cubic_cell_side_angstrom": 11.167, "positions_angstrom": {"Na": [[5.855, 4.795, 6.107], [10.287, 3.001, 0.68], [8.811, 2.68, 6.515], [7.517, 9.857, 1.009], [3.117, 5.076, 1.24], [0.387, 7.218, 3.357], [10.636, 11.059, 1.681], [3.376, 1.226, 1.201], [2.935, 1.323, 8.716], [4.498, 7.522, 7.85]], "O": [[9.709, 10.375, 5.153], [2.985, 4.054, 6.274], [8.795, 5.725, 0.085], [3.467, 1.452, 5.411], [5.453, 0.763, 3.912], [8.328, 2.258, 10.69], [1.875, 2.99, 4.044], [3.572, 6.98, 5.534], [8.233, 8.247, 10.819], [2.477, 9.54, 8.229], [10.974, 9.337, 8.612], [7.263, 6.199, 4.216], [7.278, 9.713, 4.829], [5.261, 7.815, 3.464], [5.321, 5.389, 8.326], [6.612, 3.041, 3.414], [9.664, 6.978, 9.072], [9.877, 6.116, 4.909], [5.593, 8.092, 5.965], [5.16, 9.319, 9.169], [9.423, 0.63, 8.24], [7.119, 2.428, 8.336], [0.133, 8.146, 11.143], [9.593, 10.35, 10.857], [8.494, 4.447, 9.055], [6.237, 6.487, 10.646], [10.778, 2.776, 7.83], [3.042, 11.108, 3.202], [4.242, 9.963, 5.23], [2.882, 8.514, 3.81], [1.154, 5.671, 4.778], [0.959, 0.496, 8.041], [8.088, 4.796, 6.267], [8.656, 10.609, 2.678], [6.111, 2.33, 5.99], [2.667, 6.027, 7.937], [4.484, 2.83, 8.087], [11.028, 2.049, 2.558], [10.797, 1.481, 10.188], [10.916, 4.766, 9.702], [10.652, 3.519, 4.877], [3.935, 4.909, 10.276], [7.223, 7.195, 1.791], [1.641, 6.698, 1.581], [0.279, 5.061, 7.008], [8.162, 7.57, 6.216], [3.275, 11.131, 10.511], [7.179, 9.598, 7.5], [0.655, 9.981, 3.642], [6.314, 3.901, 10.409], [4.387, 3.799, 4.285], [1.814, 9.414, 1.509], [4.347, 3.091, 1.733], [7.982, 1.101, 4.69], [1.868, 3.579, 8.792], [5.467, 0.424, 7.823], [2.81, 8.105, 10.714], [0.389, 1.073, 5.031], [5.501, 5.333, 2.496], [7.157, 10.968, 9.788], [0.88, 9.848, 6.196]], "Si": [[4.047, 0.205, 4.495], [6.265, 10.359, 8.592], [3.164, 3.02, 4.994], [8.315, 6.127, 5.474], [0.105, 10.649, 5.03], [0.349, 2.369, 4.013], [5.758, 1.999, 7.563], [7.63, 6.899, 0.244], [1.003, 10.025, 7.803], [9.467, 5.551, 9.742], [2.165, 9.711, 3.049], [10.961, 5.017, 5.398], [1.629, 7.971, 0.663], [7.064, 8.755, 6.115], [5.221, 3.751, 2.844], [10.857, 1.338, 8.603], [7.58, 3.252, 9.667], [6.555, 1.819, 4.481], [8.41, 10.716, 4.219], [0.396, 4.094, 8.363], [6.298, 6.658, 3.018], [5.519, 5.23, 9.939], [4.332, 8.31, 4.764]], "Ti": [[8.865, 0.555, 10.005], [3.501, 4.464, 8.514], [10.005, 8.605, 10.017], [3.432, 9.583, 9.818], [2.391, 5.835, 6.149]]}}, "run_times": ["melt and quench on the learned potential PET-MAD-S 1.6 (with VASP's single points, to correct its pressure), 6 runs (99 to 102 atoms): 5,541 to 7,692 s each on 4 vCPUs (AMD EPYC).", "r²SCAN+rVV10 relaxation in VASP, 6 runs (99 to 102 atoms): 1,081 to 4,453 s each on 16 vCPUs (AMD EPYC, Intel Xeon).", "r²SCAN response to a field in VASP, 4 runs (99 to 102 atoms): 968 to 2,199 s each on 16 vCPUs (AMD EPYC, Intel Xeon).", "r²SCAN response to a field in VASP (again, by damped steps, as the Born charges had missed their sum rule), 3 runs (99 atoms): 1,730 to 3,567 s each on 16 vCPUs (AMD EPYC, Intel Xeon).", "r²SCAN+rVV10 force constants in VASP, 4 runs (99 to 102 atoms): 911 to 1,571 s each on 16 vCPUs (AMD EPYC, Intel Xeon).", "r²SCAN+rVV10 elastic constants in VASP, 6 runs (99 to 102 atoms): 1,613 to 3,053 s each on 16 vCPUs (AMD EPYC, Intel Xeon).", "HSE06 levels in VASP, 4 runs (99 to 102 atoms): 195 to 271 s each on 16 vCPUs (AMD EPYC).", "r²SCAN optical spectrum in VASP, 4 runs (99 to 102 atoms): 402 to 1,149 s each on 16 vCPUs (AMD EPYC, Intel Xeon)."]}